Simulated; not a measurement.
{"formula": "Zn2SiO4", "space_group": "I-42m", "property": "spin–orbit splittings at the band edges", "method": {"name": "r²SCAN with spin–orbit coupling", "program": "dft", "known_error": "In our tests on 11 semiconductors with no atom heavier than tellurium, r²SCAN's split-off energies were typically 5% under the measured ones (in Carrier and Wei, arXiv:cond-mat/0403409), while its gaps are usually too narrow, and its spin splittings have had only one test against measurement (Sakano et al., arXiv:1205.3005)."}, "notes": ["The bands, and so the gap, were made self-consistent with spin–orbit coupling, with no atom moved.", "Coordinates of k are in the reciprocal axes of the conventional cell.", "The remaining notes are on the crystal's structure and ground state.", "The gap in r²SCAN is typically 20 to 30% too narrow, by our tests."], "caution": "The crystal's structure or ground state is in some doubt; see the notes after the results.", "values": {"r²SCAN_gap_without_the_coupling_eV": 3.29, "r²SCAN_gap_with_the_coupling_eV": 3.29, "valence_top_at": "zone-boundary point k = (0.5, 0.5, 0)", "conduction_bottom_at": "Γ", "valence_spin_splitting_meV": 0, "valence_spin_splitting_coefficient_α_eV_Å": "under 0.05", "conduction_spin_splitting_meV": 0, "conduction_spin_splitting_coefficient_α_eV_Å": "under 0.05"}, "measured": ["Measured on Zn2SiO4 (willemite, R-3): band gap 5.4 eV."], "structure": {"cell": {"a": 4.727, "c": 7.692}, "sites": [["Zn", "4d", 0, 0.5, 0.25], ["Si", "2a", 0, 0, 0], ["O", "8i", 0.2, 0.2, 0.1215]], "relaxed_in": "r²SCAN", "starting_structure": "a calculated one from the Alexandria database"}, "ground_state": {"method": "r²SCAN", "program": "dft", "energy_above_hull_meV_per_atom": 30, "magnetic_order": "none"}, "notes_on_the_results": {"notes": ["Without the coupling, neither edge is a threefold level that lies clear of the other bands, so no split-off energy is given.", "Spins at the valence edge: the band's two branches lie within 1 meV of each other. Near the zone-boundary point k = (0.5, 0.5, 0) they have no splitting that is linear in k, or one with a coefficient under 0.05 eV Å. The fit gives about 0.026, which is too small to be resolved here.", "Spins at the conduction edge: the band's two branches lie within 1 meV of each other. Near Γ they have no splitting that is linear in k, or one with a coefficient under 0.05 eV Å.", "The remaining notes are on the crystal's structure and ground state.", "The crystal lies 30 meV per atom above another structure of this formula, a measured one (COD 9007627) in space group R-3."]}, "run_times": {"this_property": ["r²SCAN+SOC single point with band energies (7 atoms, 5×5×5 k-mesh, with a search for the band edges over many further k-points): 9 s on 16 vCPUs (AMD EPYC)."]}}